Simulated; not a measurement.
{"material": "amorphous Ga₂₆S₇₄", "family": "selector and phase-change alloys", "design": {"base": "S", "second": "Ga", "second_percent": 26, "third": null, "third_percent": 0, "fourth": null, "fourth_percent": 0}, "nominal_atomic_percent": {"Ga": 26.0, "S": 74.0}, "method": "One cell of this glass. A learned potential (a NEP) made a melt of about 100 atoms at 1400 K. The DFT code then cooled it on r²SCAN+rVV10's own forces, from 1200 to 300 K at 14 K/ps under 0.3 GPa, at Γ, with large-core PAW datasets, a cutoff of 300 eV, a smearing of 0.15 eV, steps of 7 fs and a loose convergence of the electrons. It then relaxed the atoms and the volume at 0 K, with its usual datasets. One cell's values scatter about the glass's. The load was chosen to bring six trial glasses near their measured densities when a learned potential cooled them. So fast a quench leaves more disorder than a real glass has, and the composition may really crystallise or unmix. The DFT code calculated the cells in r²SCAN+rVV10 at Γ, without spin. A cell counts as relaxed if no force is over 0.15 eV/Å. A learned potential proposes how the ions follow a strain or a field, and directions in which it slides are pinned. That can leave one cell's modulus a fifth too high. The moduli are Voigt's averages, an upper bound. Neighbours are counted within 0.4 Å of the sum of their covalent radii but not across four-membered rings, and their means are over the atoms. The mean bond length averages each kind of bond's median. The formation energy is from the elements' crystals, in the same build and at the same cutoff but on their own k-meshes, with no correction. The electrons' responses are plain r²SCAN's. ε∞ and the Born charges are by perturbation theory, on a shifted 2×2×2 mesh. The spectrum is the DFT code's, of independent electrons on a 2×2×2 mesh, with the empty bands raised by HSE06's shift. Tauc's line is fitted where α is 100,000 to 400,000 per cm. The index is at 1550 nm, from that spectrum alone. The index leaves out the defects' absorption, below the Tauc gap or under 0.25 eV in r²SCAN. From that cut up to the foot of the range of Tauc's fit, or to 0.2 eV above the cut if that is higher, ε₂ is capped by a curve of Tauc's form, (1 − cut/E)², which is scaled to meet the spectrum there, so that ε₂ falls to zero with no step. That shape is a choice. The cut, and the share of ε₂ that the cap keeps, are the whole glass's. A nearly gapless cell's index can be a fifth from the others'. The gap between a cell's HSE06 levels is left out where its gap at Γ in r²SCAN+rVV10 is under 0.25 eV, as such a cell may have a lower state with spin.", "check_against_measurements": "None of these values has been checked against measurements.", "atoms_in_the_cell": {"Ga": 26, "S": 74}, "density_g_per_cm3": 2.834, "youngs_modulus_gpa": null, "mean_coordination": 2.76, "mean_bond_length_angstrom": 2.246, "formation_energy_ev_per_atom": -0.391, "refractive_index": 2.161, "tauc_gap_ev": 2.45, "bulk_modulus_gpa": null, "shear_modulus_gpa": null, "hse06_gap_between_levels_at_gamma_ev": null, "failures": ["It gave no response to a field. Its gap in r²SCAN is under 0.25 eV, at Γ or on a 2×2×2 mesh, which is too narrow for a response to a field."], "structure_relaxed_by_dft": {"cubic_cell_side_angstrom": 13.485, "positions_angstrom": {"Ga": [[2.355, 1.426, 4.2], [10.6, 7.199, 10.491], [10.022, 13.476, 10.556], [3.85, 11.399, 3.542], [5.144, 6.424, 7.111], [1.813, 11.929, 10.444], [2.113, 5.197, 5.119], [4.3, 11.818, 12.932], [1.239, 11.518, 5.744], [8.159, 4.098, 6.864], [12.19, 12.221, 8.184], [5.975, 3.655, 9.844], [1.905, 9.972, 12.667], [11.536, 2.282, 8.202], [7.058, 8.72, 9.872], [2.03, 7.974, 6.116], [1.033, 2.77, 0.855], [4.734, 10.051, 6.81], [10.354, 12.226, 0.384], [4.801, 7.591, 3.796], [12.3, 1.531, 2.202], [9.567, 3.412, 10.279], [12.134, 10.45, 11.607], [4.022, 8.89, 0.868], [8.422, 9.49, 12.203], [1.407, 1.344, 8.027]], "S": [[4.879, 11.039, 1.545], [4.18, 9.618, 12.119], [1.156, 0.929, 2.333], [5.967, 6.236, 5.088], [9.066, 8.23, 5.786], [12.524, 7.064, 9.298], [2.105, 0.149, 6.166], [13.183, 7.508, 5.778], [5.341, 7.324, 1.661], [4.377, 2.905, 8.397], [2.054, 12.345, 12.719], [12.274, 0.33, 4.827], [9.825, 4.115, 1.167], [2.725, 2.637, 12.824], [1.025, 4.764, 1.96], [1.755, 8.768, 0.994], [9.917, 8.182, 2.405], [3.018, 1.855, 9.53], [7.632, 2.534, 10.829], [4.465, 0.099, 4.226], [2.514, 7.264, 4.002], [5.023, 4.659, 11.674], [0.706, 9.849, 10.7], [5.579, 13.341, 11.875], [7.129, 2.154, 6.42], [1.666, 11.118, 3.612], [8.435, 9.511, 2.397], [6.749, 5.255, 8.346], [3.853, 5.86, 10.49], [2.435, 9.961, 7.119], [7.63, 10.774, 10.519], [11.174, 5.155, 2.389], [8.98, 4.974, 4.933], [8.943, 7.638, 8.908], [5.766, 1.426, 13.197], [12.47, 2.236, 0.129], [6.783, 2.203, 3.183], [0.741, 5.328, 11.666], [5.906, 0.426, 2.729], [3.959, 11.545, 9.709], [10.633, 12.706, 4.125], [13.326, 5.485, 5.525], [13.084, 8.429, 3.695], [2.817, 6.122, 7.254], [8.477, 10.772, 0.691], [11.411, 9.405, 3.439], [9.81, 8.945, 7.518], [10.378, 5.163, 11.648], [10.304, 0.129, 2.28], [9.113, 0.047, 12.566], [8.12, 1.715, 4.667], [8.897, 0.143, 8.601], [5.79, 12.009, 7.149], [10.697, 8.7, 12.189], [0.347, 13.327, 9.414], [7.192, 7.625, 11.858], [3.307, 3.407, 4.592], [13.479, 2.879, 7.326], [5.24, 9.805, 4.593], [12.814, 5.708, 1.28], [4.584, 13.045, 8.448], [10.949, 11.398, 9.899], [4.001, 1.739, 0.683], [12.673, 10.929, 6.459], [2.365, 6.633, 11.63], [13.375, 5.257, 9.798], [10.21, 6.463, 5.521], [9.05, 5.4, 13.293], [10.561, 0.324, 7.38], [5.317, 8.425, 8.331], [10.107, 4.116, 8.173], [11.364, 1.926, 10.475], [11.881, 2.278, 4.285], [12.395, 11.499, 0.058]]}}, "notes_on_the_results": {"why_null": "Values of hse06_gap_between_levels_at_gamma_ev that aren't known to be sound are left out. Values of youngs_modulus_gpa, bulk_modulus_gpa and shear_modulus_gpa that aren't known to be sound are left out."}, "run_times": ["melt and quench on a learned NEP in LAMMPS, and an anneal on PET-MAD-S 1.6, of which only 4 hot melts are used here, 6 runs (100 atoms): 1,273 to 1,615 s each on 4 vCPUs (AMD EPYC).", "r²SCAN+rVV10 dynamics in the DFT code, for one of a quench's four stages, 16 runs (100 atoms): 248 to 459 s each on one H100.", "r²SCAN+rVV10 relaxation, 4 runs (100 atoms): 29 to 40 s each on 8 vCPUs (AMD EPYC).", "r²SCAN optical spectrum and HSE06 levels in the DFT code, 4 runs (100 atoms): 99 to 242 s each on 16 vCPUs (Intel Xeon).", "r²SCAN+rVV10 elastic constants in the DFT code, with the ions' moves proposed by the learned potential PET-MAD-S 1.6, 4 runs (100 atoms): 215 to 402 s each on 16 vCPUs (AMD EPYC, Intel Xeon).", "r²SCAN response to a field in the DFT code, 3 runs (100 atoms): 13 to 22 s each on one H100.", "r²SCAN+rVV10 force constants in the DFT code, along moves proposed by the learned potential PET-MAD-S 1.6, 3 runs (100 atoms): 173 to 277 s each on 16 vCPUs (AMD EPYC, Intel Xeon)."]}